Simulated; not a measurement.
{"formula": "K4NaZn3F12", "space_group": "Im-3m", "property": "magnetic ground state among collinear orders", "method": {"name": "r²SCAN", "program": "dft", "known_error": "On oxides and halides that come out as metals without a U in our tests, it told rightly whether a magnet has a net moment or is an antiferromagnet in 25 of 44, and gave moments to 32 of 38 that have no magnetic order. Its competing phases and elements may have used any of our builds. Put on one zero, their energies agreed within 0.13 meV per atom in nine of ten, but about one magnetic run in fifty ended in another state."}, "notes": ["The moments are spins alone, and a site's is that within a sphere whose radius is about 0.4 of its atom's shortest bond.", "A label such as F1 counts that element's sites, in the structure's order.", "Without a U, r²SCAN can turn an insulating oxide or halide with moments into a metal.", "r²SCAN can give a metal moments that are too large, or that the real one lacks, and can choose the wrong order."], "caution": "Some of these results are doubtful; see the notes after them.", "structure": {"cell": {"a": 8.16}, "sites": [["K", "8c", 0.25, 0.25, 0.25], ["Na", "2a", 0, 0, 0], ["Zn", "6b", 0, 0.5, 0.5], ["F", "12d", 0.25, 0, 0.5], ["F", "12e", 0.2682, 0, 0]], "relaxed_in": "r²SCAN", "starting_structure": "a calculated one from the Alexandria database"}, "values": {"magnetic_order": "ferromagnetic", "kind_of_order_is_decided_in_this_method": false, "net_moment_μB_per_formula_unit": 1.0, "magnetisation_T": 0.043, "site_moments_μB": {"Zn": 0.13, "F1": 0.05, "F2": 0.06}, "spin_polarisation_at_fermi_level_percent": -100, "whole_band_gap_of_the_insulating_spin_eV": 6.13, "list_of_orders": [{"order": "parallel spins", "energy_meV_per_magnetic_atom": 0}, {"order": "no moments", "energy_meV_per_magnetic_atom": 19.0}]}, "ground_state": {"method": "r²SCAN", "program": "dft", "energy_above_hull_meV_per_atom": 0}, "notes_on_the_results": {"notes": ["A rougher run with slight opposed spins ended close enough in energy to parallel spins that those may not be the lowest, so the kind of order isn't decided.", "By their coarse meshes of k-points, the list's energies can be several meV off.", "The polarisation is averaged over about 0.1 eV, and is negative since it favours the minority spin.", "The pairs that F bridges at over 140° are Zn–F–Zn at 4.08 Å (180°).", "This is the lowest state found from five collinear starts. The list's distances and energies, per Zn, are from rougher runs with fewer k-points, on the structure relaxed from parallel spins. With the full k-points, and relaxed only where that promised a gain, the best other state lies 23 meV per Zn higher. One rougher run, whose opposed spins are slight within the atomic spheres, ended 10.6 meV per Zn above parallel spins, and isn't counted among the other states. So parallel spins may lead by less or not at all.", "The ground state's Fermi level lies about 0.2 eV below a gap of about 5.7 eV, with 1 hole between them for every 20 atoms. A functional without exact exchange, or a high symmetry, can spread out a carrier that the real crystal traps. It is a half-metal, with its gap in the majority spin."]}}